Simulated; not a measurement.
{"formula": "FePd3Cu2", "space_group": "Cmmm", "property": "Bader charges", "method": {"name": "r²SCAN, with Bader's analysis of the density", "program": "our DFT code", "known_error": "In our tests on over 100 crystals, our DFT code's and VASP's mean charges of an element differed by 0.01 e in the median, and by about 0.3 e at most, in perchlorates, where our DFT code's match a calculation with all the electrons."}, "notes": ["A Bader charge is not an oxidation state: in a salt it's usually smaller, and in an alloy it also counts how the atoms share the space.", "Our own script averages the atoms' charges, and gives any maximum of the density on a bond between two like atoms of a non-metal or metalloid to those atoms.", "Electrons between the atoms, as in an electride, count as an atom's unless the density has a maximum there.", "The remaining notes are on the crystal's structure and ground state.", "r²SCAN puts the magnetic metals Cr, Fe and Co too low in energy beside many of their compounds, so one that has been made can seem unstable, most of all where that element is among its competing phases.", "r²SCAN can give a metal moments that are too large, or that the real one lacks, and can choose the wrong order."], "values": {"mean_charges_e": {"Fe": 0.8, "Pd": -0.4, "Cu": 0.2}, "mean_basin_volumes_Å3": {"Fe": 10.3, "Pd": 16.0, "Cu": 11.1}}, "structure": {"cell": {"a": 4.27, "b": 12.807, "c": 5.897}, "sites": [["Fe", "4i", 0, 0.1626, 0], ["Pd", "4k", 0, 0, 0.2529], ["Pd", "8n", 0, 0.3317, 0.2474], ["Cu", "2b", 0.5, 0, 0], ["Cu", "2c", 0.5, 0, 0.5], ["Cu", "4j", 0, 0.1671, 0.5]], "relaxed_in": "r²SCAN", "starting_structure": "a guess, made by putting other elements into another crystal's structure, and relaxing or resizing it with learned potentials"}, "ground_state": {"method": "r²SCAN", "program": "our DFT code", "energy_above_hull_meV_per_atom": 6, "magnetic_order": "ferromagnetic"}, "run_times": {"this_property": ["Our DFT code, r²SCAN single point with Bader charges (12 atoms, 576 k-points, spin-polarised): 59 s on 16 vCPUs (AMD EPYC)."]}}